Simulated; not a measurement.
{"formula": "Y4Mg3Zn", "space_group": "P4/mmm", "property": "optical response and colour of a metal", "method": {"name": "r²SCAN", "program": "dft", "known_error": "In our tests on 21 metals, its reflectance near 633 nm missed the measured one by 4 percentage points in the median, but by 19 to 28 in copper, TiN and AuAl₂, and in an earlier test by 38 in VN."}, "notes": ["The spectrum is that of independent particles, without local fields or spin–orbit coupling. The free electrons' damping isn't calculated, but taken as 0.1 eV. The transitions between bands are smeared by 0.1 eV, and their lifetimes, which would smooth peaks and dips, are left out.", "A reflectance is a flat surface's at normal incidence, and the colour is that of its mirror reflection in daylight. They and ε are means over polarisations. The film is free-standing and has that mean ε, and the sunlight is AM1.5G. The sphere is far smaller than the wavelength, and a value for a range is a mean over photon energy.", "These are the figures of the magnetic order that is given, and can change much with that order. The plasma energy and colour can be far off if the moments are false.", "The lowest plasmon is taken as the first energy at which ε₁ rises through zero with an ε₂ under 2, or under 5 if that zero is sharp. The strongest peak of energy loss can lie far higher. Over 8 eV ε₁ often grazes zero, so the plasmon can be many eV wide, and another zero could have counted. Its energy hasn't been tested against measurement."], "caution": "The crystal's structure or ground state is in some doubt; see the notes after the results.", "structure": {"cell": {"a": 3.707, "c": 15.368}, "sites": [["Y", "2g", 0, 0, 0.1304], ["Y", "2g", 0, 0, 0.3901], ["Mg", "1c", 0.5, 0.5, 0], ["Mg", "2h", 0.5, 0.5, 0.2577], ["Zn", "1d", 0.5, 0.5, 0.5]], "relaxed_in": "r²SCAN", "starting_structure": "a calculated one from the Alexandria database"}, "values": {"unscreened_plasma_energy_of_free_electrons_eV": 3.08, "polarisation_of_plasmon_and_onset": "none, as they are those of the mean ε", "lowest_plasmon_eV": 11.78, "interband_onset_eV": null, "reflectance_percent": {"450 nm": 51, "550 nm": 52, "633 nm": 54, "650 nm": 54}, "permittivity_at_633_nm": {"ε1": -2.5, "ε2": 17}, "interband_ε2": {"0.5 eV": 50, "0.75 eV": 25, "1 eV": 21, "1.25 eV": 22, "1.5 eV": 22, "2 eV": 16, "3 eV": 11, "5 eV": 4.9}, "plasmonic_quality_−ε1/ε2_at_633_nm": 0.15, "colour_CIELAB": {"L*": 78, "a*": 1, "b*": 1, "C*": 2}, "sunlight_absorbed_by_an_opaque_piece_percent": 44, "daylight_through_a_10_nm_film_percent": 29, "width_of_hyperbolic_range_eV": 0.0, "absorption_of_a_small_sphere_in_water_um2_per_um3": {"400 to 700 nm": 20, "700 to 1350 nm": 6.5}, "mean_interband_ε2_from_800_to_2500_nm": 25}, "ground_state": {"method": "r²SCAN", "program": "dft", "energy_above_hull_meV_per_atom": 5, "magnetic_order": "ferromagnetic", "kind_of_order_is_decided_in_this_method": false}, "notes_on_the_results": {"notes": ["The mean ε₁ first rises through zero at 1.07 eV, but with an ε₂ of 21 that is too damped to count as a plasmon. The lowest zero that is sharp, or has little loss, is the plasmon at 11.78 eV.", "Up to 8 eV, the mean ε₂ of the transitions between bands has a local peak of 6.0 at 6.0 eV. It is already over 1 at 0.3 eV, the lowest energy that is looked at, so no onset is given. A clear window, in which it stays under 1 just above the plasmon, is looked for only where the plasmon lies under 5 eV.", "Between 0.5 and 5 eV, a small sphere of it in water absorbs with its most prominent peak at 4.40 eV, where its cross-section for each volume is 97 μm² per μm³ and ε is −2.4 + 4.0i for the polarisation that absorbs most. The sphere's plasmon needs ε₁ near −3.5 and a small ε₂.", "From 4.49 eV to 4.76 eV, ε₁ is negative for one polarisation and positive for another, and that is the widest of several such stretches. But to count as hyperbolic it has to be larger in size than ε₂ in both, and no such range is 0.05 eV wide. Within that stretch it comes nearest at 4.64 eV, where ε is −1.1 + 3.8i across c and 0.25 + 5.5i along c.", "The remaining notes are on the crystal's structure and ground state.", "The magnetic order is undecided, since a rougher run with opposed spins, which are slight within the atomic spheres, ended near or below parallel spins and wasn't followed up. DFT often gives a metal weak moments that the real one lacks, so this one's may not be real."]}, "run_times": {"this_property": ["r²SCAN single point with independent-particle optics (8 atoms, 400 k-points, 125 bands, k·p interpolation between the k-points, spin-polarised): 2.8 min on 4 vCPUs (AMD EPYC)."]}}